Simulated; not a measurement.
{"formula": "TbVO4", "space_group": "I4_1/amd", "property": "relaxed structure and ground state", "method": {"name": "MS2", "program": "VASP 6.6.1", "in_general": "The crystal is relaxed with density functional theory in VASP, a plane-wave PAW code, using MS2, a meta-GGA functional, with spin. DFT starts from a learned potential's guess (PET-MAD or PET-OMat) where that lies near the starting structure, and from the starting structure too where the guess goes far. A few collinear magnetic orders are tried wherever a moment survives, and the relaxation keeps the starting symmetry unless such an order lowers it. All this is at 0 K, for perfectly ordered crystals, without zero-point energy, spin–orbit coupling, a Hubbard U or long-range dispersion forces. VASP gives the energies, forces and stresses, and our own optimiser moves the atoms and the cell, with the stress corrected for the finite cutoff. In our tests, runs on one structure settled in states up to 0.17 eV per atom apart, and volumes were up to 8% too small.", "caveats": ["Holding 4f in the core can leave false steps in formation energy against La and Lu, which keep it in the valence. We haven't measured them in MS2. A frozen 4f shell overstates the lanthanides' contraction. In our r²SCAN tests against measured cells, insulators' volumes were typically 2% too large with Pr or Nd and 1 to 2% too small with Dy to Tm, against 0.5% too large with Y, La or Lu.", "Tb's filled 4f level can really lie above the anions' bands, and narrow the gap greatly. Tb₂O₃'s measured optical gap is 3.8 eV (quoted by Gillen et al., arXiv:1208.0503), while in our test HSE06 gave 5.1 with that shell frozen.", "Our PAW files hold the 4f electrons of Tb in the core, as those of a trivalent ion, so its 4f moments and levels are left out unless a method treats that shell by name."]}, "notes": ["Tb is calculated as trivalent, with its 4f electrons held in the core, so their moment and levels are left out."], "values": {"volume_Å3_per_atom": 13.32, "density_g_per_cm3": 5.69, "formation_energy_eV_per_atom": -3.106, "band_gap_eV": 3.24, "least_direct_gap_eV": 3.24, "magnetic_order_without_4f_moments": "none"}, "structure": {"origin_choice": 2, "cell": {"a": 7.142, "c": 6.27}, "sites": [["Tb", "4a", 0, 0.75, 0.125], ["V", "4b", 0, 0.25, 0.375], ["O", "16h", 0, 0.066, 0.2009]], "relaxed_in": "MS2", "starting_structure": "a measured one from the Crystallography Open Database", "before_relaxation": {"space_group": "I4_1/amd", "origin_choice": 2, "cell": {"a": 7.177, "c": 6.329}, "sites": [["Tb", "4a", 0, 0.75, 0.125], ["V", "4b", 0, 0.25, 0.375], ["O", "16h", 0, 0.065, 0.201]]}}, "measured": ["Measured at an unlisted temperature: a = 7.177 Å and c = 6.329 Å (Fuess and Kallel, Journal of Solid State Chemistry 5, 11, 1972; COD 1526059). The relaxed volume is 1.9% smaller. In the measured cell, the relaxed fractional coordinates put every atom within 0.01 Å of its measured place."], "notes_on_the_results": {"notes": ["Relaxed TbVO₄: space group I4_1/amd, 12 atoms in the primitive cell, 13.32 Å³ per atom, 5.69 g/cm³", "Neighbours: Tb has 8 O (4 at 2.31 and 4 at 2.43 Å) [distorted TbO₈ triangular dodecahedron]. V has 4 O at 1.71 Å [VO₄ tetrahedron, angles 101 to 114°]. O has 1 V at 1.71 Å and 2 Tb at 2.31 and 2.43 Å. The shortest Tb–V distance is 3.14 Å, Tb–Tb 3.90 Å and V–V 3.90 Å.", "Formation energy: −3.106 eV per atom, from hcp Tb (space group P6_3/mmc), bcc V (space group Im-3m) and O₂ molecules.", "Holding 4f in the core can leave false steps in formation energy against La and Lu, which keep it in the valence. We haven't measured them in MS2. A frozen 4f shell overstates the lanthanides' contraction. In our r²SCAN tests against measured cells, insulators' volumes were typically 2% too large with Pr or Nd and 1 to 2% too small with Dy to Tm, against 0.5% too large with Y, La or Lu. Tb's filled 4f level can really lie above the anions' bands, and narrow the gap greatly. Tb₂O₃'s measured optical gap is 3.8 eV (quoted by Gillen et al., arXiv:1208.0503), while in our test HSE06 gave 5.1 with that shell frozen.", "Magnetism: no moments survive from a start with parallel spins. Tb's 4f moment is left out, since its 4f electrons are held in the core.", "Band gap (MS2): 3.24 eV, direct, at Γ."]}, "run_times": {"this_calculation": ["VASP, MS2 single point, 2 runs (12 atoms): 3.7 min (5×5×5 k-mesh) and 4.0 min (3×3×3 k-mesh, spin-polarised, light settings) on 4 vCPUs (AMD EPYC).", "The learned potential PET-OMat, finite-difference Hessian to precondition DFT's relaxation (12 atoms): 8 s on 4 vCPUs (AMD EPYC).", "VASP, MS2 relaxation (12 atoms, 3×3×3 k-mesh, 3 steps): 3.9 min on 16 vCPUs (AMD EPYC).", "VASP, MS2 single point with band energies (12 atoms, 4×4×4 k-mesh, bands at 79 k-points): 5.1 min on 16 vCPUs (AMD EPYC).", "Together these used 2.9 vCPU-hours."]}}